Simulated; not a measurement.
{"formula": "BAs", "crystal": "BAs", "space_group": "F-43m", "property": "how much a point defect lowers the lattice thermal conductivity", "of": {"defect": "Na on B's site", "site": "4a (0, 0, 0)", "charge": -2, "unpaired_electrons": 0, "guest's_distance_from_that_site_in_r²SCAN_Å": 1.56, "masses_amu": {"Na": 23.0, "B": 10.8}, "1e20_per_cm3_as_percent_of_the_atoms": 0.14}, "series": ["Defects on B's site in BAs, at a charge of −2, as scatterers of heat", "Na on B's site in BAs, at each charge, as a scatterer of heat", "Na on B's site in different crystals, at a charge of −2, as a scatterer of heat"], "method": {"programs": "VASP 6.6.1 for the forces, phono3py 4.13 for three-phonon scattering and the Boltzmann equation, FourPhonon 1.3 for four-phonon scattering, and our own scripts for the sum over the three lowest branches, isotope scattering (by Tamura's formula), relaxations, force constants and T-matrix", "steps": ["The defect's spin and starting structure were taken from a separate search of ours in VASP, among several structures. By that search's energies in r²SCAN, set against HSE06's band edges, this is its stable charge for Fermi levels from 1.6 to 1.83 eV above the valence-band top, in a gap of 1.83 eV.", "It was relaxed in r²SCAN in supercells of 64 and 216 sites, and from r²SCAN's structure in HSE06 and in PBEsol in 64, each at that method's own lattice constants, in a uniform background charge. Since one k-point can distort a defect in the small supercell, r²SCAN relaxed it there with 4 symmetric ones, and the force that one alone then leaves was taken out of the other two methods' relaxations. Its distances and stretching constants are given for the large supercell in r²SCAN, and for the small one in the other two.", "In each of those, force constants were calculated for the guest and its first neighbours, and for any far-moved or spin-bearing atoms and their neighbours, by moves of ±0.02 Å, with symmetry used for equivalent atoms. In r²SCAN's small supercell that was done for the nearest 20 atoms, out to about the second neighbours, and every method takes the outer ones' part from there. HSE06 and PBEsol take the change from the small supercell to the large one from r²SCAN. Further out, to about 9 Å, the change in the force constants comes from the defect's strain and the pure crystal's third-order constants.", "Each phonon's rate of scattering is the T-matrix's, which holds to all orders for one defect in an endless crystal (after Mingo and others, 2010). It's averaged over the defect's orientations, multiplied by the concentration, and added to the phonon's other rates. A rate that is given for a frequency is a weighted mean over the phonons within about 12% of it, each scaled to it as the fourth power (or within about 20% and as the square, for the pure crystal's). So near a sharp resonance it can be far from the rate at that very frequency. Mass and bonds interfere, so their separate parts don't add up to the whole. A resonance here is a frequency at which one scattering channel's phase shift rises through an odd multiple of π/2, where that channel scatters as strongly as it can. It may be sharp or very broad, and is counted only if the shift goes on by at least 0.1π before it falls back. The shifts are found with the crystal's spectrum smoothed over about 0.2% of its highest frequency, so a resonance that needs a sharper feature of that spectrum, such as a flat band's edge, isn't counted. In 200 tests on coarser grids of frequencies and wavevectors, 96% gave the same result within 3%. In the others the lowest resonance moved by up to 60%, or was found on only one grid.", "The pure crystal was relaxed in each method, at 0 K and with no thermal expansion. HSE06's was relaxed in r²SCAN with the hybrid's change in the forces and stress added, as found in a supercell of 64 atoms.", "Its harmonic force constants come from moving each atom by ±0.02 Å, in r²SCAN in a supercell of 216 atoms. HSE06's and PBEsol's are those, plus the method's own difference from r²SCAN in 64 atoms. Each supercell has one k-point, away from Γ, and a cutoff of 420 eV. The dipoles' long-range part has VASP's Born charges in PBEsol, and the electronic permittivity in r²SCAN from our DFT code.", "Its third- and fourth-order constants were fitted to the forces in small, randomly shaken supercells, in r²SCAN and in PBEsol. HSE06 has no fit of its own. It takes r²SCAN's, with the third order multiplied by 1.04, the ratio of the two methods' cubic forces in one shaken supercell.", "The conductivity is the lattice's alone, with three-phonon, four-phonon and natural isotope scattering, and is a mean over directions unless one is named. Relaxation times were summed over a mesh of 29,791 wavevectors, except in the three lowest branches, which our own script summed over 6,000 distinct ones that crowd towards Γ. There the three- and four-phonon rates are interpolated, with the three-phonon ones near Γ calculated on meshes two and four times as fine. For longer waves than were calculated, both are taken to fall as the square of the frequency. What the full solution of the Boltzmann equation adds to the relaxation times' result was taken from a mesh of 9,261 wavevectors, and the tunnelling between branches was added."], "known_error": "This method missed our pass mark against measurements at 300 K. For 11 impurities that give few free carriers, r²SCAN's added thermal resistivity is typically off by a factor of 1.6, either way, where the mark was 1.5. The worst three are off by 2.5 to 3, and the conductivity itself typically by 22%. Of 21 pairs of their samples that differ clearly, 15 are in the right order. A twelfth impurity gave no result. It's much worse for dopants that give free carriers. For five in Si, 3C-SiC and GaN, the measured added resistivity is typically four times r²SCAN's, and can be far more, probably because the carriers' own scattering is left out. So these values aren't those of a crystal with that many free carriers. The change in the force constants is cut off beyond the nearest atoms, in every method alike. Against r²SCAN's own forces for a frozen sound wave, on ten dopants, that put the bonds' part of the scattering off by about 10% in the middle of the acoustic band, and by a typical factor of 1.5 (2.7 at worst) at the lowest frequencies tested, either way. Against published calculations of 12 defects, r²SCAN's added resistivity is within 40% for nine. For three shallow dopants it's about two to four times smaller than theirs, which we haven't explained."}, "results": {"r²SCAN": {"mean_conductivity_at_300_K_without_free_carriers_W_per_m_K": {"pure": 1450, "1e17 per cm³": 1390, "1e18 per cm³": 1030, "1e19 per cm³": 349, "1e20 per cm³": 87.7, "1e21 per cm³": 27.0}, "defects_per_cm3_that_lower_it_by": {"a tenth": 2.6e+17, "half": 2.7e+18}, "with_1e20_defects_per_cm3": {"fall_at_300_K_percent": 94, "added_thermal_resistivity_at_300_K_m_K_per_kW": 11, "conductivity_at_300_K_with_part_of_the_scattering_W_per_m_K": {"the change of mass alone": 1060, "the change of the bonds alone": 89.0}, "other_conductivities_W_per_m_K": {"at 200 K": {"pure": 2620, "with_defects": 118}, "at 400 K": {"pure": 882, "with_defects": 73.7}, "at 600 K": {"pure": 435, "with_defects": 59.5}, "with boundaries that limit free paths to 20 nm, at 300 K": {"pure": 24.7, "with_defects": 15.0}, "with boundaries that limit free paths to 100 nm, at 300 K": {"pure": 111, "with_defects": 30.4}, "with boundaries that limit free paths to 1000 nm, at 300 K": {"pure": 617, "with_defects": 47.3}}, "below_which_half_of_the_heat_is_carried_by_relaxation_times_at_300_K": {"frequency_THz": {"pure": 5.7}, "free_path_nm": {"pure": 870}}, "mean_scattering_rates_of_phonons_at_300_K_per_ns": {"1.5 THz": {"by_the_defects": 1.7, "by_their_mass_alone": 0.006, "by_their_bonds_alone": 1.5, "in_the_pure_crystal": 3.8}, "2 THz": {"by_the_defects": 9.0, "by_their_mass_alone": 0.02, "by_their_bonds_alone": 7.2, "in_the_pure_crystal": 7.9}, "3 THz": {"by_the_defects": 79, "by_their_mass_alone": 0.12, "by_their_bonds_alone": 120, "in_the_pure_crystal": 8.1}, "4 THz": {"by_the_defects": 140, "by_their_mass_alone": 0.63, "by_their_bonds_alone": 150, "in_the_pure_crystal": 4.7}, "6 THz": {"by_the_defects": 100, "by_their_mass_alone": 1.6, "by_their_bonds_alone": 100, "in_the_pure_crystal": 3.8}, "8 THz": {"by_the_defects": 99, "by_their_mass_alone": 0.37, "by_their_bonds_alone": 95, "in_the_pure_crystal": 9.2}}}, "lowest_resonance": {"frequency_THz": 2.6}, "the_guest's_neighbours": [{"to": "3 As", "distance_Å": 2.38, "stretching_constant_eV_per_Å2": 8.5}, {"to": "3 B", "distance_Å": 2.39, "stretching_constant_eV_per_Å2": 3.0}, {"to": "3 As", "distance_Å": 2.73, "stretching_constant_eV_per_Å2": 2.3}, {"to": "1 As", "distance_Å": 3.49, "stretching_constant_eV_per_Å2": 0.1}], "B's_neighbours_in_the_pure_crystal": [{"to": "4 As", "distance_Å": 2.07, "stretching_constant_eV_per_Å2": 8.2}], "principal_stiffnesses_against_moving_that_atom_alone_eV_per_Å2": {"Na": [6.3, 14.3, 14.3], "B in the pure crystal": [16.8, 16.8, 16.8]}}, "HSE06": {"mean_conductivity_at_300_K_without_free_carriers_W_per_m_K": {"pure": 1620, "1e17 per cm³": 1550, "1e18 per cm³": 1130, "1e19 per cm³": 371, "1e20 per cm³": 87.7, "1e21 per cm³": 24.8}, "defects_per_cm3_that_lower_it_by": {"a tenth": 2.5e+17, "half": 2.5e+18}, "with_1e20_defects_per_cm3": {"fall_at_300_K_percent": 95, "added_thermal_resistivity_at_300_K_m_K_per_kW": 11, "conductivity_at_300_K_with_part_of_the_scattering_W_per_m_K": {"the change of mass alone": 1150, "the change of the bonds alone": 89.2}, "other_conductivities_W_per_m_K": {"at 200 K": {"pure": 2810, "with_defects": 115}, "at 400 K": {"pure": 1010, "with_defects": 74.8}, "at 600 K": {"pure": 505, "with_defects": 61.7}, "with boundaries that limit free paths to 20 nm, at 300 K": {"pure": 25.3, "with_defects": 15.4}, "with boundaries that limit free paths to 100 nm, at 300 K": {"pure": 114, "with_defects": 31.5}, "with boundaries that limit free paths to 1000 nm, at 300 K": {"pure": 657, "with_defects": 48.4}}, "below_which_half_of_the_heat_is_carried_by_relaxation_times_at_300_K": {"frequency_THz": {"pure": 5.8}, "free_path_nm": {"pure": 960}}, "mean_scattering_rates_of_phonons_at_300_K_per_ns": {"1.5 THz": {"by_the_defects": 2.6, "by_their_mass_alone": 0.0058, "by_their_bonds_alone": 2.2, "in_the_pure_crystal": 3.2}, "2 THz": {"by_the_defects": 62, "by_their_mass_alone": 0.019, "by_their_bonds_alone": 18, "in_the_pure_crystal": 6.8}, "3 THz": {"by_the_defects": 86, "by_their_mass_alone": 0.12, "by_their_bonds_alone": 73, "in_the_pure_crystal": 7.6}, "4 THz": {"by_the_defects": 140, "by_their_mass_alone": 0.59, "by_their_bonds_alone": 140, "in_the_pure_crystal": 4.7}, "6 THz": {"by_the_defects": 100, "by_their_mass_alone": 1.7, "by_their_bonds_alone": 100, "in_the_pure_crystal": 3.5}, "8 THz": {"by_the_defects": 99, "by_their_mass_alone": 0.42, "by_their_bonds_alone": 94, "in_the_pure_crystal": 8.4}}}, "lowest_resonance": {"frequency_THz": 2.2}, "the_guest's_neighbours": [{"to": "3 B"}, {"to": "3 As", "distance_Å": 2.37, "stretching_constant_eV_per_Å2": 8.9}, {"to": "3 As"}, {"to": "1 As", "distance_Å": 3.5, "stretching_constant_eV_per_Å2": 0.1}], "B's_neighbours_in_the_pure_crystal": [{"to": "4 As", "distance_Å": 2.06, "stretching_constant_eV_per_Å2": 8.9}], "principal_stiffnesses_against_moving_that_atom_alone_eV_per_Å2": {"Na": [5.7, 14.4, 14.4], "B in the pure crystal": [17.8, 17.8, 17.8]}}, "PBEsol": {"mean_conductivity_at_300_K_without_free_carriers_W_per_m_K": {"pure": 1250, "1e17 per cm³": 1210, "1e18 per cm³": 935, "1e19 per cm³": 339, "1e20 per cm³": 81.9, "1e21 per cm³": 22.5}, "defects_per_cm3_that_lower_it_by": {"a tenth": 3.2e+17, "half": 3.2e+18}, "with_1e20_defects_per_cm3": {"fall_at_300_K_percent": 93, "added_thermal_resistivity_at_300_K_m_K_per_kW": 11, "conductivity_at_300_K_with_part_of_the_scattering_W_per_m_K": {"the change of mass alone": 947, "the change of the bonds alone": 83.0}, "other_conductivities_W_per_m_K": {"at 200 K": {"pure": 2250, "with_defects": 106}, "at 400 K": {"pure": 770, "with_defects": 70.0}, "at 600 K": {"pure": 382, "with_defects": 57.3}, "with boundaries that limit free paths to 20 nm, at 300 K": {"pure": 24.3, "with_defects": 14.8}, "with boundaries that limit free paths to 100 nm, at 300 K": {"pure": 108, "with_defects": 29.9}, "with boundaries that limit free paths to 1000 nm, at 300 K": {"pure": 569, "with_defects": 45.2}}, "below_which_half_of_the_heat_is_carried_by_relaxation_times_at_300_K": {"frequency_THz": {"pure": 5.4}, "free_path_nm": {"pure": 840}}, "mean_scattering_rates_of_phonons_at_300_K_per_ns": {"1.5 THz": {"by_the_defects": 4.5, "by_their_mass_alone": 0.0067, "by_their_bonds_alone": 3.5, "in_the_pure_crystal": 3.5}, "2 THz": {"by_the_defects": 170, "by_their_mass_alone": 0.023, "by_their_bonds_alone": 84, "in_the_pure_crystal": 7.3}, "3 THz": {"by_the_defects": 160, "by_their_mass_alone": 0.15, "by_their_bonds_alone": 140, "in_the_pure_crystal": 6.9}, "4 THz": {"by_the_defects": 150, "by_their_mass_alone": 0.85, "by_their_bonds_alone": 140, "in_the_pure_crystal": 4.9}, "6 THz": {"by_the_defects": 96, "by_their_mass_alone": 1.3, "by_their_bonds_alone": 94, "in_the_pure_crystal": 4.0}, "8 THz": {"by_the_defects": 91, "by_their_mass_alone": 0.29, "by_their_bonds_alone": 87, "in_the_pure_crystal": 11}}}, "lowest_resonance": {"frequency_THz": 2.0}, "the_guest's_neighbours": [{"to": "3 B"}, {"to": "3 As", "distance_Å": 2.37, "stretching_constant_eV_per_Å2": 8.4}, {"to": "3 As"}, {"to": "1 As", "distance_Å": 3.49, "stretching_constant_eV_per_Å2": 0.1}], "B's_neighbours_in_the_pure_crystal": [{"to": "4 As", "distance_Å": 2.07, "stretching_constant_eV_per_Å2": 8.4}], "principal_stiffnesses_against_moving_that_atom_alone_eV_per_Å2": {"Na": [5.6, 13.7, 13.7], "B in the pure crystal": [16.6, 16.6, 16.6]}}}, "structure": {"host": {"cell_in_Å": {"r²SCAN": {"a": 4.787}, "HSE06": {"a": 4.768}, "PBEsol": {"a": 4.778}}, "sites_in_r²SCAN": [["B", "4a", 0.0, 0.0, 0.0], ["As", "4c", 0.25, 0.25, 0.25]], "starting_structure": "a measured one from the Crystallography Open Database"}, "the_guest's_place_in_r²SCAN_as_fractions_of_the_cell": [0.812, 0.189, 0.188], "nearby_atoms_in_r²SCAN_in_Å_from_the_guest_with_x_along_a_and_y_in_the_plane_of_a_and_b": [["Na", 0.0, 0.0, 0.0], ["As", 2.32, 0.36, 0.38], ["As", -0.37, -2.33, 0.37], ["As", -0.37, 0.36, -2.32], ["B", -1.54, 1.53, -1.0], ["B", -1.53, -1.01, 1.53], ["B", 1.0, 1.53, 1.54], ["As", -2.71, 0.27, 0.28], ["As", -0.28, 2.7, 0.28], ["As", -0.28, 0.27, 2.71], ["As", 2.01, -2.02, -2.01]]}, "notes": {"on all the methods": ["These values are for this defect alone, spread at random, with no clusters or precipitates. The higher concentrations may be far more than the crystal can dissolve.", "A charged defect comes with free carriers or with other defects that balance its charge, and their own scattering is left out, as is any heat that carriers conduct. For a shallow dopant, the free carriers can scatter more than the dopant does.", "In r²SCAN the guest has moved 1.6 Å off the site of the B that it replaces, so it isn't a plain substitution, and is more like an interstitial beside a vacancy.", "Spin–orbit coupling is left out.", "In r²SCAN, the added resistivity at 1e20 per cm³ changes by 6.1% without the finest mesh of wavevectors, by relaxation times, and by under 0.1% if the second neighbours' own force constants come from the strain alone.", "In the small supercell, one k-point leaves a force of up to 0.15 eV/Å in r²SCAN on the structure that was relaxed with several. So the defect feels its periodic images strongly there, and the other methods' differences from r²SCAN are less sure.", "The pure crystal's own force constants and scattering rates were calculated once beforehand, in 80 core-hours, which the runs below leave out.", "VASP prints its BRMIX warning once in a charged cell's first, rough run, since that starts from neutral atoms' density. That one is harmless."], "on HSE06": ["One distortion of the atoms around the defect is nearly unstable, with 3.7% of its stiffness in the pure crystal. Small errors in the force constants then matter much, so these values are rough."], "on PBEsol": ["One distortion of the atoms around the defect is nearly unstable, with 3.4% of its stiffness in the pure crystal. Small errors in the force constants then matter much, so these values are rough."]}, "run_times": ["r²SCAN relaxation in VASP, 2 runs (64 to 216 atoms): 662 to 1,576 s each on 32 vCPUs (AMD EPYC, Intel Xeon).", "r²SCAN relaxation in VASP (64 atoms): 174 s on 16 vCPUs (Intel Xeon).", "r²SCAN force constants in VASP (64 atoms): 849 s on 16 vCPUs (Intel Xeon).", "the change in the force constants, and the supercell's stability, 4 runs: 1 to 2 s each on 4 vCPUs (AMD EPYC, Intel Xeon).", "r²SCAN force constants in VASP, 2 runs (216 atoms): 1,477 to 1,559 s each on 32 vCPUs (AMD EPYC).", "the T-matrix, and the Boltzmann equation in phono3py, 3 runs: 291 to 295 s each on 16 vCPUs (Intel Xeon).", "the scattering's phase shifts, for any resonances, 3 runs: 84 to 106 s each on 16 vCPUs (Intel Xeon).", "HSE06 relaxation in VASP (64 atoms): 314 s on 16 vCPUs (AMD EPYC).", "HSE06 force constants in VASP (64 atoms): 1,606 s on 16 vCPUs (AMD EPYC).", "PBEsol relaxation in VASP (64 atoms): 41 s on 16 vCPUs (Intel Xeon).", "PBEsol force constants in VASP (64 atoms): 263 s on 16 vCPUs (AMD EPYC)."]}